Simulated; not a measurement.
{"step": "MoO2(C2H4)I* → MoO2I* + C2H4*", "face": "Mo(110)", "about": "Part of a network of reactions for the thermal atomic layer deposition of Mo on itself. The slab was cut from the crystal at rev-vdW-DF2's lattice (a = 3.149 Å), and is 6.7 Å thick, with its lowest 50% of atoms held. In rev-vdW-DF2's tests of this slab with Cl, CO and an adatom, a finer k-mesh than the energies' moved an energy of adsorption by up to 0.03 eV (1.5%), a wider cell (where the site was the same) by 0.02 eV (0.8%), and more held layers by 0.02 eV (0.9%), where the percentages are of those energies' mean size. ", "method": "Plane-wave PAW DFT in our DFT code. rev-vdW-DF2 made the structures and vibrations, from starts that learned potentials proposed, and r²SCAN+rVV10, optB88-vdW and RPBE are single points on those structures. optB88-vdW is close kin to rev-vdW-DF2, so their agreement shows little, and RPBE has no dispersion, so it binds large fragments too weakly. A star marks what is adsorbed. Each fragment is alone in its cell on a clean face, where a film that grows is crowded and rough. Energies are electronic, with no zero-point energy unless they say so. The slab is Mo64, with its lowest 32 atoms held, in a cell of 1.12 nm² by 22.5 Å, with a dipole correction. Its k-mesh is 2×2 shifted for structures and 3×3 for energies, which are extrapolated from a Gaussian smearing of 0.2 eV. Each energy had a search for lower electronic states. rev-vdW-DF2's also tested for a magnet, and the other methods have spin only where it found one. Wavenumbers are with the slab held still, so by the reduced mass the stretch of a bond to one of its atoms is too low, by up to about half where that atom is much the lighter. Reactants and products are each at their lowest found, and apart, from runs that aren't among those timed here. Atoms count as bonded within 1.22 times the sum of their covalent radii plus 0.1 Å, and hollows of different stacking aren't told apart.", "search": "The learned potential PET-MAD began 32 scans, and refined the lowest, which it also tried at 24 other places. Another learned potential climbed from 32 copies of the lowest tops. DFT tried 4 of the lowest paths, and a lower one may exist. Moves between sites and conformers are taken to be faster than the step. One calculator jumped between all these structures, which is the likely cause of any warning on its trajectory's energy.", "known_errors": ["Against 15 barriers of small molecules on Ru, Rh, Ir and NiAl, derived from measurements (three are those of functionals that match molecular beams, one of them RPBE), the mean absolute error was 0.41 eV (46% of the mean size) in rev-vdW-DF2, 0.50 (55%) in r²SCAN+rVV10, 0.35 (39%) in optB88-vdW and 0.16 (18%) in RPBE. On average rev-vdW-DF2 put the 7 from the gas 0.56 eV (77%) too low, the 5 splittings on the surface 0.29 eV (31%) too low and the 3 recombinations 0.28 eV (22%) too high. In rev-vdW-DF2, 29 differences between them of over 0.2 eV (0.87 on average) were 58% off, and 86% had the right sign. So rev-vdW-DF2 missed our pass mark (0.2 eV and 25%, with differences under 50% off and 85% right in sign). RPBE met it. Trends between faces are barely tested. No measured case had a halogen, a precursor or a large ligand, or was on Mo or a silicide.", "In all 26 whole reactions that were checked against tabulated enthalpies (of metal halides, carbonyls and RuO₄), all four methods put the way from the gaseous precursor to the film too far uphill, by a mean 1.6 to 1.9 eV a molecule (47% to 57% of the mean size). Their spread doesn't show this error, and how it's shared among the steps is unknown.", "A random 162 steps were searched again on PET-MAD alone, about three times as hard and from another seed. In rev-vdW-DF2 its top was over 0.1 eV lower (about 14% of a typical barrier) in 24, and that much higher in 11. Only 10 of the lower ones were converged saddles that lead to the products, and those were at most 0.5 eV lower.", "As a test of the program alone, VASP made r²SCAN+rVV10 single points on the same structures for 1099 steps of smaller fragments without spin. Its barriers differed from our DFT code's by a mean 0.004 eV (0.6% of their mean size), and by at most 0.03."], "outcome": "The top is a saddle that was converged on DFT's forces, with a negative curvature along its mode. DFT relaxations from its two sides gave the structures before and after it. Those could stop at 0.05 eV/Å, so either may be a shelf and no true minimum.", "top_above_the_reactants_eV": {"rev-vdW-DF2": 0.66, "r²SCAN+rVV10": 0.7, "optB88-vdW": 0.61, "RPBE": 0.59, "range": "0.11 eV, 17% of their mean size (0.09 eV without RPBE)"}, "reaction_energy_eV": {"rev-vdW-DF2": -0.41, "r²SCAN+rVV10": -0.39, "optB88-vdW": -0.43, "RPBE": -0.48, "range": "0.09 eV, 21% of their mean size (0.04 eV without RPBE)", "signs": "agree"}, "rates": {"about": "By transition-state theory, at kT/h over the highest in free energy of the top and the two sides, with no tunnelling, diffusion or count of equivalent paths. Where two fragments meet, a constant is per site, and is to be multiplied by both coverages. The adsorbate's atoms vibrate harmonically on a rigid slab, with imaginary modes and those under 50 cm⁻¹ raised to that, which understates the entropy of what is loosely bound.", "°C": [200, 300, 400], "forward": {"rev-vdW-DF2_zero_point_change_to_the_top_eV": 0.0, "rev-vdW-DF2_prefactor_over_the_top_at_300_°C_per_s": "1.0e+13", "log10_rate_constant_per_s": {"rev-vdW-DF2": [5.9, 7.2, 8.1], "r²SCAN+rVV10": [5.6, 6.9, 7.8], "optB88-vdW": [6.5, 7.7, 8.5], "RPBE": [6.7, 7.8, 8.6], "range": [1.1, 0.9, 0.8], "range_without_RPBE": [0.9, 0.8, 0.7]}}, "backward": {"rev-vdW-DF2_zero_point_change_to_the_top_eV": 0.01, "rev-vdW-DF2_prefactor_over_the_top_at_300_°C_per_s": "3.9e+12", "log10_rate_constant_per_s": {"rev-vdW-DF2": [1.0, 3.1, 4.5], "r²SCAN+rVV10": [0.9, 2.9, 4.4], "optB88-vdW": [1.3, 3.3, 4.7], "RPBE": [1.1, 3.1, 4.5], "range": [0.4, 0.4, 0.3], "range_without_RPBE": [0.4, 0.4, 0.3]}}}, "in_rev-vdW-DF2": {"apart": {"MoO2(C2H4)I*": "Mo to 4 Mo; C to 1 Mo; C to 3 Mo; H to 1 Mo; I to 3 Mo; O to 3 Mo (×2)", "MoO2I*": "Mo to 4 Mo; I to 3 Mo; O to 3 Mo (×2)", "C2H4*": "C to 2 Mo; H to 1 Mo (×2); C to 3 Mo"}, "along_the_path": {"before": {"eV_against_the_top_on_the_structures_mesh": -0.66, "parting_Mo1–C2_Å": 2.38, "bonded": "Mo to 4 Mo; C to 1 Mo; C to 3 Mo; H to 1 Mo; I to 3 Mo; O to 3 Mo (×2)"}, "top": {"eV_against_the_top_on_the_structures_mesh": 0.0, "parting_Mo1–C2_Å": 3.53, "bonded": "Mo to 4 Mo; C to 1 Mo; C to 3 Mo; H to 1 Mo; I to 3 Mo; O to 3 Mo (×2)"}, "after": {"eV_against_the_top_on_the_structures_mesh": -0.36, "parting_Mo1–C2_Å": 4.27, "bonded": "Mo to 4 Mo; C to 2 Mo (×2); H to 1 Mo (×2); I to 3 Mo; O to 2 Mo; O to 3 Mo"}}, "at_the_top": {"bonds_to_the_slab_Å": {"Mo1–Mo(s)": [2.47, 2.5, 2.73, 2.94], "C2–Mo(s)": [2.2], "C5–Mo(s)": [2.27, 2.4, 2.59], "H6–Mo(s)": [2.01], "I8–Mo(s)": [2.91, 2.91, 3.12], "O9–Mo(s)": [2.05, 2.11, 2.25], "O10–Mo(s)": [2.08, 2.15, 2.17]}, "own_bonds_Å": {"C2–C5": 1.47, "C5–H6": 1.16, "Mo1–I8": 2.93, "Mo1–O9": 2.14, "Mo1–O10": 2.15}, "bader_charge_e": -2.64, "bader_charges_e": {"Mo1": 0.62, "C2": -0.23, "C5": -0.45, "I8": -0.41, "O9": -1.09, "O10": -1.1}, "work_function_eV": {"clean": 4.84, "with_it": 4.11}, "d_band_centre_of_the_bonded_atoms_when_clean_eV": -0.21, "largest_move_of_a_slab_atom_Å": 0.38, "wavenumbers_cm-1": "78i 41 67 102 141 145 210 220 262 293 330 370 377 401 419 431 513 630 680 856 902 1037 1073 1129 1337 1381 2344 2838 2909 2977", "structure_Å": "Mo1 0.00 0.00 1.88; C2 -3.00 1.81 2.34; H3 -2.22 1.60 3.08; H4 -3.56 2.72 2.58; C5 -3.84 0.69 1.86; H6 -4.95 0.97 1.96; H7 -3.72 -0.30 2.36; I8 0.92 -2.71 2.49; O9 -0.42 2.05 1.47; O10 2.03 0.46 1.38; Mo(s) -1.14 -1.20 0.05; Mo(s) -2.10 1.39 0.37; Mo(s) 1.64 -1.23 0.08; Mo(s) 0.74 1.37 -0.08; Mo(s) -3.79 -1.19 0.09; Mo(s) -4.91 1.36 -0.02; Mo(s) -0.24 -3.77 0.04; Mo(s) 2.55 -3.85 0.08; Mo(s) -0.29 3.84 0.11; Mo(s) 3.40 1.33 0.07"}}, "notes_on_the_results": {"doubts": ["MoO2I* is 0.47 eV higher in rev-vdW-DF2 in the lowest pose found with no bond past the usual limit."]}, "run_times": ["a search for a fragment's poses with the learned potential PET-MAD (74 atoms): 752 s on 16 vCPUs (AMD EPYC).", "a search for a step's saddles with the learned potential PET-MAD (74 atoms): 1,040 s on 16 vCPUs (AMD EPYC).", "rev-vdW-DF2 search for a saddle and its ends in our DFT code, with the learned potential PET-MAD choosing the steps, 2 runs (74 atoms): 698 to 1,175 s each on 16 vCPUs (AMD EPYC).", "rev-vdW-DF2 relaxation of a slab in our DFT code (64 atoms): 29 s on 16 vCPUs (AMD EPYC).", "rev-vdW-DF2 single point on a slab in our DFT code, with a search for lower electronic states, 3 runs (64 to 74 atoms): 19 to 343 s each on 16 vCPUs (AMD EPYC).", "r²SCAN+rVV10 single point on a slab in our DFT code, with a search for lower electronic states, 2 runs (64 to 74 atoms): 123 to 328 s each on 16 vCPUs (AMD EPYC, Intel Xeon).", "optB88-vdW single point on a slab in our DFT code, with a search for lower electronic states, 2 runs (64 to 74 atoms): 37 to 105 s each on 16 vCPUs (AMD EPYC, Intel Xeon).", "RPBE single point on a slab in our DFT code, with a search for lower electronic states, 2 runs (64 to 74 atoms): 32 to 161 s each on 16 vCPUs (AMD EPYC, Intel Xeon).", "searches for saddles and their ends with a learned potential, and not DFT (74 atoms): 17 s on one shared H100.", "rev-vdW-DF2 force constants of an adsorbate by finite differences in our DFT code, 2 runs (74 atoms): 579 to 611 s each on 16 vCPUs (Intel Xeon)."]}